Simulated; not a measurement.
{"formula": "Zr2Ni4GaSb", "space_group": "P-3m1", "property": "plasma frequency and Fermi velocity", "method": {"name": "r²SCAN", "program": "The DFT code and BoltzTraP2 26.3.1", "known_error": "In our tests on 28 metals, its plasma frequencies missed the measured ones by 13% in the median and were mostly too high, most of all in the magnets Fe and FeSn, at 1.7 and 2.6 times the measured."}, "notes": ["BoltzTraP2 interpolated the bands from 198 irreducible k-points. The sums over the Fermi surface are at 300 K, without spin–orbit coupling. The plasma frequency is Drude's, unscreened. All electrons are taken to have one mean free path λ, which isn't calculated. Correlations that make electrons heavier are left out."], "structure": {"cell": {"a": 4.131, "c": 8.188}, "sites": [["Zr", "2d", "1/3", "2/3", 0.2412], ["Ni", "2d", "1/3", "2/3", 0.6011], ["Ni", "2d", "1/3", "2/3", 0.92], ["Ga", "1a", 0, 0, 0], ["Sb", "1b", 0, 0, 0.5]], "relaxed_in": "r²SCAN", "starting_structure": "a calculated one from the Open Quantum Materials Database"}, "values": {"plasma_frequency_eV": 3.57, "rms_fermi_velocity_1e5_m_per_s": 3.69, "resistivity_times_mean_free_path_1e-16_ohm_m2": 15.6, "lowest_plasma_frequency_eV": 1.82, "highest_plasma_frequency_eV": 4.18, "resistivity_times_mean_free_path_along_best_axis_1e-16_ohm_m2": 12.1, "resistivity_times_mean_free_path_along_worst_axis_1e-16_ohm_m2": 36.8}, "ground_state": {"method": "r²SCAN", "program": "dft", "energy_above_hull_meV_per_atom": 24, "magnetic_order": "none"}, "notes_on_the_results": {"notes": ["The plasma frequency is 4.18 eV in the ab plane and 1.82 along c, with a root mean square of 3.57. On their own k-mesh, these sums have 0.54 states per eV and atom at the Fermi level.", "The resistivity times λ is 12.1 × 10⁻¹⁶ Ω m² in the ab plane and 36.8 along c, with a harmonic mean of 15.6."]}, "run_times": {"this_property": ["r²SCAN single point with band energies (8 atoms, 450 k-points, bands at 84 k-points): 15 s on 4 vCPUs (AMD EPYC).", "r²SCAN single point with band energies, 2 runs (8 atoms, 450 k-points): 10 s (bands at 198 k-points) and 12 s (bands at 320 k-points) on 16 vCPUs (AMD EPYC).", "BoltzTraP2, band interpolation and Boltzmann transport, 2 runs (8 atoms, 6 bands): 6 s (84 irreducible k-points) and 6 s (198 irreducible k-points) on 4 vCPUs (AMD EPYC).", "Together these used 7.7 vCPU-minutes."]}}